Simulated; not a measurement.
{"formula": "Ba2Sc2Si2O", "space_group": "I4/mmm", "property": "one free layer's structure and bands, and the energy to peel it off the crystal", "method": {"name": "r²SCAN+rVV10, with HSE06 for the gap that is marked so", "program": "dft", "known_error": "In our tests its exfoliation energies lay within the wide scatter of measurements for three crystals and 35% under the one measurement for a fourth, the gaps of 11 monolayers were on average a fifth narrower than tunnelling spectra give on a substrate (which itself narrows them), and the ionisation energies of three dichalcogenides were within 0.15 eV of the usual values on a substrate, so that with the narrow gaps their affinities came out 0.4 to 0.6 eV too large, while wide-gap BN's ionisation energy was 1.5 eV too small. Those tests were all without HSE06."}, "notes": ["The layer's values leave out spin–orbit coupling.", "The layer was relaxed with about 14 Å of vacuum between its images, keeping its symmetry, and wasn't tested for distortions or unstable vibrations. Its cell is converged to about 0.3% by its stress, with any steps made between relaxations in fixed cells.", "The space group and the ground state are the bulk crystal's, as are the sizes of the errors in the later notes, though their warnings about the method hold for the layer too."], "caution": "Some of these results are doubtful; see the notes after them.", "values": {"exfoliation_energy_meV_per_Å2": 38.8, "exfoliation_energy_meV_per_atom": 109, "layer_band_gap_eV": 0.05, "layer_gap_is_direct": null, "layer_least_direct_gap_eV": 0.08, "layer_least_direct_gap_at": "Γ", "layer_band_gap_hse06_eV": 0.0, "layer_ionisation_energy_eV": 1.93, "layer_electron_affinity_eV": 1.88, "layer_magnetic_order": "none", "layer_thickness_between_outermost_nuclei_Å": 5.94, "layer_strain_when_freed_percent": -0.8, "layer_spacing_in_the_crystal_Å": 8.66, "shortest_contact_between_layers_Å": 3.86}, "structure": {"free_layer": {"layer_group_in_its_standard_setting": "p4/mmm", "cell": {"a": 4.392, "b": 4.392, "gamma": 90.0}, "columns": ["element", "x", "y", "height_Å"], "atoms": [["Ba", 0.0, 0.0, -2.972], ["Ba", 0.0, 0.0, 2.972], ["Sc", 0.0, 0.5, 0.0], ["Sc", 0.5, 0.0, 0.0], ["Si", 0.5, 0.5, -1.83], ["Si", 0.5, 0.5, 1.83], ["O", 0.0, 0.0, 0.0]], "relaxed_in": "r²SCAN+rVV10"}, "bulk_crystal": {"cell": {"a": 4.429, "c": 17.324}, "sites": [["Ba", "4e", 0, 0, 0.1696], ["Sc", "4c", 0, 0.5, 0], ["Si", "4e", 0, 0, 0.3925], ["O", "2a", 0, 0, 0]], "relaxed_in": "r²SCAN+rVV10", "starting_structure": "a guess, made by putting other elements into another crystal's structure, and relaxing or resizing it with learned potentials"}}, "ground_state": {"method": "r²SCAN+rVV10", "program": "dft", "energy_above_hull_meV_per_atom": 0, "magnetic_order": "none"}, "notes_on_the_results": {"notes": ["The layer's gap comes out indirect, with its valence top at Γ and its conduction bottom at a point 0.1 of the way from Γ to M, but by under 0.1 eV, too little for the method to settle.", "In HSE06, by the DFT code, at the same positions and without spin–orbit coupling, the layer's gap is zero. The crystal's gap in HSE06 is zero.", "The shortest contact between the crystal's layers is Ba–Si, which may be partly a chemical bond, unlike those in the van der Waals crystals of our tests.", "The remaining notes are on the crystal's structure and ground state.", "The ground state's bands, in r²SCAN+rVV10, touch or overlap only slightly, and that functional can close a real gap."]}, "run_times": {"this_property": ["r²SCAN+rVV10 single point, 2 runs (7 atoms, 1,352 k-points): 21 to 29 s each on 16 vCPUs (AMD EPYC).", "r²SCAN+rVV10 single point, 4 runs (7 atoms, 169 k-points, cell with vacuum): from 14 s to 36 s (spin-polarised) on 4 vCPUs (AMD EPYC), summing to 99 s.", "r²SCAN+rVV10 relaxation in a fixed cell, 3 runs (7 atoms, 169 k-points, cell with vacuum, 4 steps): 8 to 11 s each on 16 vCPUs (AMD EPYC), summing to 30 s.", "r²SCAN+rVV10 single point with band energies (7 atoms, 169 k-points, bands at 77 k-points, cell with vacuum): 8 s on 16 vCPUs (AMD EPYC).", "r²SCAN+rVV10 single point with band energies, 3 runs (7 atoms, 169 k-points, cell with vacuum): from 14 s (bands at 4 k-points) to 17 s (bands at 17 k-points) on 4 vCPUs (AMD EPYC), summing to 46 s.", "HSE06 single point with band energies, 2 runs (7 atoms): 86 s (147 k-points, bands at 3 k-points) and 93 s (36 k-points, bands at 4 k-points) on 16 vCPUs (AMD EPYC).", "Together these used 81 vCPU-minutes."]}}